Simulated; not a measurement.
{"formula": "VMn5Ga2", "space_group": "I4/mmm", "property": "optical response and colour of a metal", "method": {"name": "r²SCAN", "program": "dft", "known_error": "In our tests on 21 metals, its reflectance near 633 nm missed the measured one by 4 percentage points in the median, but by 19 to 28 in copper, TiN and AuAl₂, and in an earlier test by 38 in VN."}, "notes": ["The spectrum is that of independent particles, without local fields or spin–orbit coupling. The free electrons' damping isn't calculated, but taken as 0.1 eV. The transitions between bands are smeared by 0.1 eV, and their lifetimes, which would smooth peaks and dips, are left out.", "A reflectance is a flat surface's at normal incidence, and the colour is that of its mirror reflection in daylight. They and ε are means over polarisations. The film is free-standing and has that mean ε, and the sunlight is AM1.5G. The sphere is far smaller than the wavelength, and a value for a range is a mean over photon energy. The dip is the lowest clear local minimum from 390 to 750 nm, and its place is only rough.", "These are the figures of the magnetic order that is given, and can change much with that order. The plasma energy and colour can be far off if the moments are false.", "The lowest plasmon is taken as the first energy at which ε₁ rises through zero with an ε₂ under 2, or under 5 if that zero is sharp. The strongest peak of energy loss can lie far higher. Over 8 eV ε₁ often grazes zero, so the plasmon can be many eV wide, and another zero could have counted. Its energy hasn't been tested against measurement.", "The remaining notes are on the crystal's structure and ground state.", "r²SCAN can give a metal moments that are too large, or that the real one lacks, and can choose the wrong order.", "r²SCAN's large moments on Mn made several metals' volumes over 5% too large in our tests."], "values": {"unscreened_plasma_energy_of_free_electrons_eV": 3.52, "least_unscreened_plasma_energy_over_polarisations_eV": 2.96, "polarisation_of_plasmon_and_onset": "across c", "lowest_plasmon_eV": 15.05, "interband_onset_eV": null, "reflectance_percent": {"450 nm": 46, "550 nm": 52, "633 nm": 56, "650 nm": 56}, "permittivity_at_633_nm": {"ε1": -0.55, "ε2": 22}, "dip_in_reflectance": {"wavelength_nm": 410, "reflectance_percent": 44}, "interband_ε2": {"0.5 eV": 43, "0.75 eV": 20, "1 eV": 30, "1.25 eV": 32, "1.5 eV": 24, "2 eV": 21, "3 eV": 13, "5 eV": 11}, "plasmonic_quality_−ε1/ε2_at_633_nm": 0.03, "colour_CIELAB": {"L*": 78, "a*": 1, "b*": 7, "C*": 7}, "sunlight_absorbed_by_an_opaque_piece_percent": 45, "daylight_through_a_10_nm_film_percent": 25, "width_of_hyperbolic_range_eV": 0.0, "absorption_of_a_small_sphere_in_water_um2_per_um3": {"400 to 700 nm": 15, "700 to 1350 nm": 4.6}, "mean_interband_ε2_from_800_to_2500_nm": 28}, "structure": {"cell": {"a": 4.401, "c": 11.83}, "sites": [["V", "2a", 0, 0, 0], ["Mn", "2b", 0, 0, 0.5], ["Mn", "8g", 0, 0.5, 0.1227], ["Ga", "4e", 0, 0, 0.2484]], "relaxed_in": "r²SCAN", "starting_structure": "a calculated one from the Alexandria database"}, "ground_state": {"method": "r²SCAN", "program": "dft", "energy_above_hull_meV_per_atom": 52, "magnetic_order": "ferrimagnetic"}, "notes_on_the_results": {"notes": ["The free electrons' plasma energy is 3.52 eV (3.8 across c and 3.0 along c). The plasmon is given for light polarised across c, where the crystal conducts best. That polarisation's ε₁ first rises through zero at 0.83 eV, but with an ε₂ of 26 that is too damped to count as a plasmon. The lowest zero that is sharp, or has little loss, is the plasmon at 15.05 eV.", "Up to 8 eV, the mean ε₂ of the transitions between bands has a local peak of 37 at 1.2 eV. For light polarised across c, the ε₂ of the transitions between bands is already over 1 at 0.3 eV, the lowest energy that is looked at, so no onset is given. A clear window, in which it stays under 1 just above the plasmon, is looked for only where the plasmon lies under 5 eV.", "At 633 nm, by axis, ε is −3.7 + 24i across c and 5.9 + 18i along c. Depending on the polarisation, it reflects 59% across c and 48% along c, a contrast of 12 points by the unrounded values.", "The absorption of a small sphere of it in water has no strong, clear peak between 0.5 and 5 eV, but rises to 43 μm² per μm³ by 5 eV. The sphere's plasmon needs ε₁ near −3.5 and a small ε₂.", "From 1.78 eV to 2.59 eV, ε₁ is negative for one polarisation and positive for another, and that is the widest of several such stretches. But to count as hyperbolic it has to be larger in size than ε₂ in both, and no such range is 0.05 eV wide. Within that stretch it comes nearest at 2.12 eV, where ε is −4.4 + 19i across c and 6.9 + 19i along c."]}, "run_times": {"this_property": ["r²SCAN single point with independent-particle optics (8 atoms, 864 k-points, 129 bands, k·p interpolation between the k-points, spin-polarised): 3.8 min on 4 vCPUs (AMD EPYC)."]}}